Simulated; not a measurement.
{"formula": "KAg3S2", "space_group": "Fd-3m", "property": "spin–orbit splittings at the band edges", "method": {"name": "r²SCAN with spin–orbit coupling", "program": "dft", "known_error": "In our tests on 11 semiconductors with no atom heavier than tellurium, r²SCAN's split-off energies were typically 5% under the measured ones (in Carrier and Wei, arXiv:cond-mat/0403409), while its gaps are usually too narrow, and its spin splittings have had only one test against measurement (Sakano et al., arXiv:1205.3005)."}, "notes": ["The bands, and so the gap, were made self-consistent with spin–orbit coupling, with no atom moved.", "The crystal has an inversion, which with time reversal keeps every level twofold, so no band's spins are split.", "The remaining notes are on the crystal's structure and ground state.", "r²SCAN puts Cu's and Ag's filled d levels too high, so such a compound's gap is typically 0.6 to 1.1 eV too narrow, and can close."], "structure": {"origin_choice": 2, "cell": {"a": 13.109}, "sites": [["K", "16c", 0, 0, 0], ["Ag", "48f", 0.4634, 0.125, 0.125], ["S", "32e", 0.2448, 0.2448, 0.2448]], "relaxed_in": "r²SCAN", "starting_structure": "a calculated one from the Materials Project"}, "values": {"r²SCAN_gap_without_the_coupling_eV": 1.77, "r²SCAN_gap_with_the_coupling_eV": 1.76, "valence_top_at": "Γ", "conduction_bottom_at": "Γ", "valence_spin_splitting_meV": 0, "valence_spin_splitting_coefficient_α_eV_Å": 0, "conduction_spin_splitting_meV": 0, "conduction_spin_splitting_coefficient_α_eV_Å": 0}, "ground_state": {"method": "r²SCAN", "program": "dft", "energy_above_hull_meV_per_atom": 17, "magnetic_order": "none"}, "notes_on_the_results": {"notes": ["Without the coupling, neither edge is a threefold level that lies clear of the other bands, so no split-off energy is given."]}, "run_times": {"this_property": ["r²SCAN+SOC single point with band energies (24 atoms, 16 k-points, with a search for the band edges over many further k-points): 19 s on 16 vCPUs (AMD EPYC)."]}}